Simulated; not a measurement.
{"material": "amorphous SiO₂/largely crystalline HfO₂ with an oxide layer of 75% Rb and 25% Nb", "family": "dipole layers between amorphous silica and largely crystalline hafnia", "design": {"dopant": "Nb", "codopant": "Rb", "share": 75}, "added_cations_1e14_per_cm2": {"Nb": 1.81, "Rb": 5.44}, "method": "Learned potentials made this structure. NEP89 quenched the two films, and PET-MAD relaxed them, and then, with every mass set to 25 u, melted the middle of the stack at 5000 K, held it at 3200 K for 4.5 ps, cooled it to 1400 K in 9 ps and then to 100 K, and relaxed it. r²SCAN at 500 eV (PAW, Γ point, dipole correction) then relaxed it for up to 12 steps, towards 0.12 eV/Å. Atoms tagged 0 stayed where the potentials put them, and those tagged 2 moved as one body. The undoped stacks' and crystalline oxides' values were calculated beforehand in the DFT code, with the same PAW files. A threshold shift is the vacuum step of a blank, which is the same stack with a layer of HfO₂, less this stack's.", "check_against_measurements": "This method missed its check: for six elements, differences between mean shifts were 0.32 V off, where 0.25 was allowed and predicting no change gives 0.44. That supports a large change's direction, and not its size. The other quantities are unchecked. No measured shift was compared for Nb. No measured shift was compared for Rb.", "limits": "There is no silicon channel, gate metal or fixed charge, and the layer was put at the interface by hand. The potentials have no explicit long-range electrostatics. PET-MAD's energies favour large dipoles more than r²SCAN's do, so it probably exaggerates differences between layers. The slab's free faces can set its gap. The melt's height is fixed by an assumed volume for each oxide, which the added thickness mostly repeats.", "note": "This is one small glass. Its step scatters from glass to glass by 0.6 to 1.2 V, depending on the layer, so only the mean of many is a prediction. A state's shares are as the DFT code divides it among the atoms, and another division would give other shares.", "zero_of_the_shifts": "The blank only adds HfO₂ to HfO₂, which should shift nothing, yet its vacuum step lies 0.26 ± 0.05 V from that of the stack with no layer, for an unknown cause. So the zero of these shifts is unsure by about that much, and those from the blank were mostly more negative than the measured ones.", "threshold_shift_of_all_cells_V": {"mean": -1.664, "standard_error": 0.115, "cells": 126, "mean_from_the_stack_with_no_layer": -1.396}, "r2SCAN": {"vacuum_step_hafnia_less_silica_eV": -0.95, "slab_gap_eV": 3.66, "highest_filled_state_shares": {"Si": 0.03, "O": 0.93, "Hf": 0.01, "Rb": 0.03, "Nb": 0.0}, "lowest_empty_state_shares": {"Si": 0.01, "O": 0.33, "Hf": 0.04, "Rb": 0.02, "Nb": 0.6}, "threshold_shift_V": -0.442, "largest_force_left_eV_per_angstrom": 0.804, "dopants": {"Nb": {"effective_coordination_number": 4.67, "oxygen_bond_angstrom": 1.925, "share_of_its_oxygens_on_Si": 0.4, "share_of_its_oxygens_on_Hf": 0.3}, "Rb": {"effective_coordination_number": 5.15, "oxygen_bond_angstrom": 2.88, "share_of_its_oxygens_on_Si": 0.56, "share_of_its_oxygens_on_Hf": 0.4}}, "Si_O_Si_bridges": 44, "oxygens_on_one_Si": 8, "O_O_bonds": 0}, "structure_from_the_learned_potentials": {"cell_angstrom": [10.5, 10.5, 30.0], "elements": "Si O O O O O O O O O Si Si O Si O O O O O Si O O Si Si Si O O Si O O O O O Si Si Si Si O O O Si O Si O O Si O Si O O O O O O O Si Si O O Si O Si Si O O Si O O O O O Si Hf Hf O Hf Hf O O O Hf O Hf O O O O O O O O O O O Hf Hf O O O O O O O O O O O Hf O O O Hf O Hf Hf O Hf O O Hf O Hf Hf O O Hf O O Hf O O Hf Hf O Hf O O O Hf O Hf O O Hf O O Rb O Rb O Rb Nb Rb Rb Rb Nb O O O O", "tags": "0100100000001111101000011001101000111101010101101010101100100110000111101112121222122222222111221122211212211212121112121222111221112121111212211111111111111111", "positions_angstrom": [[1.001, 0.464, 6.492], [0.822, 9.213, 10.21], [0.733, 9.462, 5.866], [10.414, 1.648, 6.151], [0.675, 5.763, 17.093], [9.079, 9.995, 8.83], [3.467, 5.588, 7.704], [7.79, 6.24, 5.504], [2.524, 7.428, 5.879], [0.857, 7.606, 7.817], [3.625, 1.691, 6.956], [9.263, 5.832, 6.087], [10.332, 1.109, 10.408], [4.185, 9.624, 11.829], [4.117, 0.589, 12.556], [7.565, 4.074, 12.496], [7.112, 6.584, 11.905], [1.061, 4.887, 8.054], [0.74, 7.553, 12.3], [0.24, 6.236, 8.447], [2.949, 3.075, 7.443], [9.174, 3.035, 8.184], [0.988, 7.881, 6.215], [8.07, 5.279, 11.55], [2.515, 3.775, 11.448], [4.939, 6.402, 5.556], [7.831, 2.153, 6.126], [1.181, 9.039, 11.789], [0.295, 6.33, 10.027], [4.55, 7.909, 7.636], [4.831, 1.874, 10.358], [6.599, 3.22, 8.184], [0.977, 0.293, 8.098], [2.572, 4.368, 8.317], [7.594, 2.483, 12.059], [0.068, 10.415, 9.389], [0.47, 6.127, 11.6], [7.414, 8.959, 10.683], [10.41, 6.859, 5.494], [5.384, 8.579, 12.31], [3.802, 6.824, 6.671], [7.656, 2.384, 10.426], [9.294, 2.764, 6.56], [8.029, 4.843, 9.969], [5.089, 1.95, 6.288], [6.349, 7.818, 11.209], [2.819, 4.122, 9.89], [7.906, 3.385, 9.161], [1.862, 2.341, 11.725], [3.947, 0.714, 8.189], [6.133, 2.054, 12.663], [9.305, 6.053, 7.711], [0.506, 10.177, 12.664], [6.349, 5.993, 7.666], [9.97, 3.402, 11.793], [4.69, 2.03, 11.966], [7.565, 9.588, 9.16], [6.233, 4.165, 5.729], [9.469, 5.856, 12.144], [6.339, 5.727, 6.059], [6.504, 0.295, 8.934], [4.975, 0.581, 9.395], [2.134, 6.542, 16.96], [2.498, 0.951, 6.044], [7.126, 8.416, 8.141], [6.422, 2.822, 6.597], [9.533, 4.225, 5.835], [3.949, 3.468, 12.237], [5.579, 7.194, 9.942], [1.65, 5.067, 12.014], [4.491, 9.803, 10.259], [5.906, 7.376, 8.371], [1.92, 3.019, 20.444], [8.923, 2.794, 20.348], [7.172, 1.661, 20.758], [8.93, 7.035, 24.077], [5.411, 8.054, 20.382], [1.926, 8.289, 22.492], [5.547, 9.376, 18.798], [1.93, 0.314, 22.687], [3.679, 9.701, 22.976], [5.429, 8.289, 22.494], [7.164, 5.492, 19.296], [0.182, 5.885, 24.5], [3.679, 3.078, 24.448], [8.929, 5.562, 22.691], [0.179, 8.325, 24.449], [5.428, 3.038, 22.491], [7.175, 3.077, 24.447], [7.179, 8.327, 24.452], [3.68, 0.638, 24.501], [3.744, 9.449, 20.79], [3.745, 4.173, 20.838], [8.881, 9.404, 18.856], [3.68, 4.45, 22.976], [0.179, 9.7, 22.979], [1.9, 4.357, 18.991], [7.187, 9.417, 20.867], [0.18, 3.077, 24.445], [7.178, 0.638, 24.506], [1.93, 3.04, 22.491], [7.183, 6.907, 20.721], [0.091, 4.195, 20.835], [3.68, 5.887, 24.503], [3.68, 6.918, 20.59], [8.928, 8.289, 22.494], [5.431, 0.314, 22.687], [0.018, 0.17, 18.936], [5.525, 6.673, 18.783], [5.428, 5.564, 22.688], [3.403, 5.472, 17.05], [7.179, 9.7, 22.981], [0.357, 0.929, 17.098], [1.931, 7.034, 24.074], [5.411, 2.787, 20.311], [8.856, 4.18, 18.882], [7.201, 0.213, 19.319], [8.928, 0.313, 22.692], [1.926, 9.816, 18.907], [5.43, 1.785, 24.075], [0.294, 6.952, 20.3], [8.929, 1.785, 24.076], [5.429, 7.035, 24.077], [7.178, 5.888, 24.501], [5.48, 4.175, 18.853], [3.899, 0.175, 18.721], [5.657, 1.421, 18.778], [0.18, 0.638, 24.502], [1.93, 1.787, 24.074], [2.331, 7.118, 18.538], [0.154, 9.433, 20.8], [2.01, 8.258, 20.294], [7.178, 4.451, 22.976], [3.451, 1.8, 19.925], [0.18, 4.45, 22.975], [8.767, 1.413, 18.819], [7.167, 4.165, 20.84], [3.762, 0.559, 16.896], [8.974, 8.027, 20.347], [1.932, 5.565, 22.684], [0.001, 5.432, 18.981], [3.675, 8.328, 24.446], [8.928, 3.039, 22.492], [3.785, 5.498, 19.09], [2.298, 7.568, 15.796], [2.785, 8.926, 12.08], [6.079, 2.212, 16.011], [8.768, 3.087, 16.105], [10.052, 4.997, 14.706], [0.264, 1.931, 14.27], [2.368, 2.955, 16.417], [9.575, 1.536, 15.764], [5.042, 7.979, 16.261], [8.498, 9.206, 13.402], [2.072, 10.055, 15.017], [0.04, 1.798, 12.23], [8.267, 0.309, 15.616], [8.779, 6.656, 18.764], [0.357, 1.73, 20.184], [8.573, 1.408, 12.728]]}, "structure_after_r2SCAN": {"cell_angstrom": [10.5, 10.5, 30.0], "elements": "Si O O O O O O O O O Si Si O Si O O O O O Si O O Si Si Si O O Si O O O O O Si Si Si Si O O O Si O Si O O Si O Si O O O O O O O Si Si O O Si O Si Si O O Si O O O O O Si Hf Hf O Hf Hf O O O Hf O Hf O O O O O O O O O O O Hf Hf O O O O O O O O O O O Hf O O O Hf O Hf Hf O Hf O O Hf O Hf Hf O O Hf O O Hf O O Hf Hf O Hf O O O Hf O Hf O O Hf O O Rb O Rb O Rb Nb Rb Rb Rb Nb O O O O", "tags": "0100100000001111101000011001101000111101010101101010101100100110000111101112121222122222222111221122211212211212121112121222111221112121111212211111111111111111", "positions_angstrom": [[1.001, 0.464, 6.492], [0.8, 9.189, 10.2], [0.733, 9.462, 5.866], [10.414, 1.648, 6.151], [1.761, 5.47, 16.441], [9.079, 9.995, 8.83], [3.467, 5.588, 7.704], [7.79, 6.24, 5.504], [2.524, 7.428, 5.879], [0.857, 7.606, 7.817], [3.625, 1.691, 6.956], [9.263, 5.832, 6.087], [10.345, 1.098, 10.424], [4.198, 9.586, 11.778], [4.108, 0.559, 12.488], [7.538, 4.043, 12.488], [7.154, 6.584, 11.932], [1.061, 4.887, 8.054], [0.729, 7.533, 12.317], [0.24, 6.236, 8.447], [2.949, 3.075, 7.443], [9.174, 3.035, 8.184], [0.988, 7.881, 6.215], [8.079, 5.255, 11.569], [2.523, 3.755, 11.431], [4.939, 6.402, 5.556], [7.831, 2.153, 6.126], [1.191, 9.002, 11.769], [0.29, 6.337, 10.025], [4.55, 7.909, 7.636], [4.829, 1.878, 10.33], [6.599, 3.22, 8.184], [0.977, 0.293, 8.098], [2.572, 4.368, 8.317], [7.612, 2.449, 12.042], [0.065, 10.412, 9.394], [0.482, 6.117, 11.591], [7.443, 8.955, 10.686], [10.41, 6.859, 5.494], [5.411, 8.582, 12.295], [3.802, 6.824, 6.671], [7.683, 2.364, 10.412], [9.294, 2.764, 6.56], [8.033, 4.834, 9.982], [5.089, 1.95, 6.288], [6.39, 7.808, 11.214], [2.844, 4.117, 9.884], [7.906, 3.385, 9.161], [1.856, 2.332, 11.706], [3.947, 0.714, 8.189], [6.138, 2.014, 12.628], [9.305, 6.053, 7.711], [0.552, 10.138, 12.668], [6.349, 5.993, 7.666], [9.964, 3.369, 11.894], [4.695, 2.009, 11.936], [7.565, 9.588, 9.16], [6.233, 4.165, 5.729], [9.496, 5.791, 12.143], [6.339, 5.727, 6.059], [6.504, 0.295, 8.934], [4.979, 0.577, 9.383], [3.146, 6.361, 16.379], [2.498, 0.951, 6.044], [7.126, 8.416, 8.141], [6.422, 2.822, 6.597], [9.533, 4.225, 5.835], [3.946, 3.44, 12.246], [5.618, 7.174, 9.95], [1.669, 5.057, 11.995], [4.516, 9.774, 10.216], [5.906, 7.376, 8.371], [3.102, 2.925, 19.852], [10.092, 2.764, 19.766], [8.358, 1.587, 20.026], [10.112, 6.985, 23.464], [6.589, 8.016, 19.736], [3.109, 8.24, 21.88], [6.643, 9.298, 18.115], [3.112, 0.265, 22.075], [4.861, 9.652, 22.364], [6.611, 8.24, 21.882], [8.37, 5.436, 18.68], [1.364, 5.836, 23.888], [4.861, 3.029, 23.835], [10.112, 5.513, 22.078], [1.362, 8.275, 23.837], [6.61, 2.989, 21.878], [8.357, 3.028, 23.834], [8.361, 8.278, 23.839], [4.863, 0.589, 23.888], [4.906, 9.371, 20.18], [4.912, 4.116, 20.227], [10.129, 9.376, 18.247], [4.862, 4.4, 22.364], [1.362, 9.65, 22.366], [3.1, 4.188, 18.351], [8.335, 9.389, 20.152], [1.362, 3.027, 23.833], [8.36, 0.588, 23.893], [3.112, 2.99, 21.879], [8.355, 6.848, 20.098], [1.325, 4.161, 20.245], [4.862, 5.838, 23.891], [4.833, 6.866, 19.887], [10.111, 8.24, 21.882], [6.613, 0.264, 22.074], [1.249, 0.115, 18.422], [6.707, 6.593, 18.156], [6.61, 5.514, 22.075], [4.527, 5.434, 16.453], [8.361, 9.651, 22.368], [1.359, 1.044, 16.64], [3.113, 6.985, 23.462], [6.597, 2.7, 19.707], [10.111, 4.166, 18.344], [8.348, 0.137, 18.462], [10.11, 0.264, 22.079], [3.072, 9.668, 18.29], [6.612, 1.736, 23.462], [1.414, 6.901, 19.859], [10.111, 1.736, 23.464], [6.611, 6.986, 23.464], [8.36, 5.839, 23.888], [6.646, 4.097, 18.255], [5.022, 0.128, 18.142], [6.743, 1.362, 18.156], [1.362, 0.588, 23.889], [3.113, 1.737, 23.462], [3.156, 6.851, 18.008], [1.339, 9.388, 20.23], [3.146, 8.154, 19.722], [8.36, 4.401, 22.363], [4.627, 1.68, 19.446], [1.362, 4.401, 22.363], [9.952, 1.439, 18.174], [8.346, 4.108, 20.226], [4.669, 0.589, 16.364], [10.123, 7.994, 19.747], [3.114, 5.515, 22.072], [1.271, 5.424, 18.466], [4.858, 8.279, 23.834], [10.111, 2.99, 21.88], [4.965, 5.385, 18.47], [3.251, 7.478, 15.3], [2.805, 8.864, 11.976], [6.559, 2.571, 15.618], [9.159, 3.167, 16.014], [10.441, 4.963, 14.601], [0.34, 1.826, 14.243], [3.084, 2.955, 15.57], [10.019, 1.593, 16.001], [5.902, 7.932, 15.592], [8.624, 9.333, 13.632], [2.543, 9.943, 14.884], [0.056, 1.753, 12.274], [8.705, 0.268, 16.258], [10.002, 6.619, 18.166], [1.494, 1.672, 19.679], [8.557, 1.356, 12.737]]}, "run_times": ["melt and quench of 2 cells with the learned potential PET-MAD, 64 runs (160 atoms): 2,134 to 6,205 s each on 4 vCPUs (AMD EPYC, Intel Xeon).", "r²SCAN relaxation, 126 runs (160 atoms): 122 to 906 s each on 16 vCPUs (AMD EPYC, Intel Xeon).", "HSE06 single point, 4 runs (160 atoms): 405 to 897 s each on 16 vCPUs (AMD EPYC, Intel Xeon)."]}